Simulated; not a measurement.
{"formula": "LiScMgPt", "space_group": "F-43m", "property": "orbital make-up of the electronic states", "method": {"name": "r²SCAN, with Löwdin's projections of the states", "program": "our DFT code", "known_error": "In our tests on 61 crystals, our DFT code and VASP agreed within 0.05 eV on a centre and 1 point on a share nine times in ten, but another choice of orbitals often changes a share by 10 to 60% of itself, and typically moves a centre by 0.1 eV, or by 0.3 for an early metal's d and 0.7 for a metal's p."}, "notes": ["Our DFT code projects the states on free atoms' orbitals, made orthogonal by Löwdin's method, and our own script averages over energy, so counts and shares are approximate.", "A shell's centre is the mean energy of the middle 80% of its filled states, over all its element's atoms, and its marks are the means around their 10% and 90% points. Its count includes its share of the bonds, so a formally empty shell has one too.", "Energies are from the Fermi level, and states are counted down to −12 eV, or −17 for Sc 3d. A shell may have gaps between its marks, so its centre is a mean and needn't be a level. Weight in a distant band can pull a mark far out, and the centre too.", "Densities of states are of both spins, and are converged to about 5%, except beside narrow peaks and in dips. Those at the Fermi level are averaged over about 0.1 eV, so beside a steep edge they take in its tail.", "The d shell of Sc is wide enough to take in part of the neighbours' states, so its weight in the filled states and at the Fermi level can be too high.", "These states are calculated without spin–orbit coupling, which would split Pt 5d."], "caution": "Some of these results are doubtful; see the notes after them.", "values": {"filled_shells": {"Sc 3d": {"electrons_per_atom": 1.9, "centre_eV": -1.98, "lower_mark_eV": -4.2, "upper_mark_eV": -0.1}, "Pt 5d": {"electrons_per_atom": 9.2, "centre_eV": -3.6, "lower_mark_eV": -4.1, "upper_mark_eV": -3.0}}, "states_at_the_fermi_level_per_eV_per_atom": 0.95, "mean_states_per_eV_per_atom_in_ranges_from_the_fermi_level": {"−1.5 to 0 eV": 0.4, "−0.3 to 0 eV": 0.7, "0 to 0.3 eV": 1.02, "0 to 1.5 eV": 0.35}, "shares_at_the_fermi_level_percent": {"Sc 3d": 46, "Pt 5d": 5, "the rest": 49}, "states_at_the_fermi_level_per_eV_per_atom_of_its_element": {"Sc 3d": 1.74, "Pt 5d": 0.19}}, "structure": {"cell": {"a": 6.489}, "sites": [["Li", "4a", 0, 0, 0], ["Sc", "4c", 0.25, 0.25, 0.25], ["Mg", "4d", 0.75, 0.75, 0.75], ["Pt", "4b", 0.5, 0.5, 0.5]], "relaxed_in": "r²SCAN", "starting_structure": "a calculated one from the Alexandria database"}, "ground_state": {"method": "r²SCAN", "program": "our DFT code", "energy_above_hull_meV_per_atom": 21, "magnetic_order": "none"}, "notes_on_the_results": {"notes": ["Within 1.5 eV of the Fermi level the density of states, per eV and atom and averaged over about 0.1 eV, is highest (1.03) at +0.10 eV. It stays above half of that from −0.28 to +0.47 eV. Unaveraged, it is under 0.002, as in a gap or a very light band, from about +0.57 to +1.37 eV.", "The rest of the states lies in shells that aren't named, such as most elements' outer s, or in no orbital, as between the atoms. At the Fermi level it is so large that the named shells are a poor description. Most metals' empty p shells aren't projected on, so their neighbours' counts and shares take in part of that weight."]}, "run_times": {"this_property": ["Our DFT code, r²SCAN single point with density of states (4 atoms, 10×10×10 k-mesh, 18×18×18 k-mesh for the density of states): 25 s on 4 vCPUs (Intel Xeon)."]}}